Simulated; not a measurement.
{"formula": "La5NS4", "space_group": "R-3m", "property": "relaxed structure and formation energy", "method": {"name": "r²SCAN", "program": "dft", "known_error": "On compounds other than oxides and halides in our tests, it missed measured formation enthalpies by 0.06 eV per atom and volumes by 1.6% on average. Its competing phases and elements may have used any of our builds. Put on one zero, their energies agreed within 0.13 meV per atom in nine of ten, but about one magnetic run in fifty ended in another state."}, "notes": ["A learned potential took the relaxation's first steps, and DFT finished it. No distortion of lower symmetry was looked for, except any that an order of spins or orbitals brings, so the crystal may be unstable against one.", "The hull is built from a list of measured and predicted phases of these elements, in the same method. Most of those were relaxed by a learned potential and then loosely by DFT, which in a few left the potential's cell as it was.", "The states at the Fermi level are averaged over about 0.1 eV.", "A label such as La1 counts that element's sites, in the structure's order.", "The formation energy is relative to double hcp La, N₂ molecules and orthorhombic S₈.", "Our list of phases has no other structure of this formula, so none was compared."], "structure": {"cell": {"a": 4.029, "c": 51.166}, "sites": [["La", "3a", 0, 0, 0], ["La", "6c", 0, 0, 0.1935], ["La", "6c", 0, 0, 0.4022], ["N", "3b", 0, 0, 0.5], ["S", "6c", 0, 0, 0.1037], ["S", "6c", 0, 0, 0.2987]], "relaxed_in": "r²SCAN", "before_relaxation": {"source": "a calculated one, made by putting other elements into a structure from the Materials Project or the Crystallography Open Database and relaxing it with the learned potential PET-OMat", "space_group": "R-3m", "cell": {"a": 4.02, "c": 51.234}, "sites": [["La", "3a", 0, 0, 0], ["La", "6c", 0, 0, 0.1937], ["La", "6c", 0, 0, 0.402], ["N", "3b", 0, 0, 0.5], ["S", "6c", 0, 0, 0.1036], ["S", "6c", 0, 0, 0.2988]]}}, "values": {"formation_energy_eV_per_atom": -2.236, "energy_above_hull_meV_per_atom": 24, "cohesive_energy_eV_per_atom": 5.86, "band_gap_eV": 0.0, "states_at_fermi_level_per_eV_per_atom": 0.45, "unenhanced_sommerfeld_coefficient_mJ_per_K2_per_mol_of_atoms": 1.06, "density_g_per_cm3": 5.8, "volume_Å3_per_atom": 23.98, "magnetic_order": "none", "dimensions_of_bonding": 3, "is_polar": false, "nearest_neighbours_Å": {"La–N": 2.7, "La–S": 2.91}, "neighbours": {"La1": "6 S at 2.92 Å and 6 La at 4.03 Å [LaS₆ octahedron]", "La2": "3 N at 2.70 Å, 3 S at 2.97 Å and 9 La (3 at 3.60 and 6 at 4.03 Å) [LaN₃S₃ octahedron, angles 85 to 96°]", "La3": "6 S (3 at 2.91 and 3 at 2.93 Å) and 6 La at 4.03 Å [LaS₆ octahedron]", "N": "6 La at 2.70 Å", "S1": "6 La (3 at 2.93 and 3 at 2.97 Å)", "S2": "6 La (3 at 2.91 and 3 at 2.92 Å)"}, "lowest_mixture_of_other_formulas": [{"formula": "LaS", "space_group": "Fm-3m", "share_of_atoms": 0.7, "formation_energy_eV_per_atom": -2.435, "structure_is_from": "the Materials Project"}, {"formula": "La3N2S", "space_group": "P-3m1", "share_of_atoms": 0.3, "formation_energy_eV_per_atom": -1.852, "structure_is_from": "OQMD"}], "energy_above_that_mixture_meV_per_atom": 24}, "notes_on_the_results": {"notes": ["Through their 6 S, La1 and La3 each share edges with 12 La, and corners with 6 La (La–S–La 179 to 180°). Through its 3 N and 3 S, La2 shares edges with 12 La, and corners with 6 La (La–N/S–La 179 to 180°).", "No lower state came from starting with parallel spins."]}, "run_times": {"relaxation_and_ground_state": ["r²SCAN single point, 5 runs (10 atoms): from 10 s (169 k-points, light settings) to 18 s (400 k-points) on 4 vCPUs (AMD EPYC), summing to 74 s.", "r²SCAN relaxation, 2 runs (10 atoms, 4 steps): 9 s (196 k-points) and 11 s (400 k-points) on 16 vCPUs (AMD EPYC).", "r²SCAN single point with band energies (10 atoms, 200 k-points, bands at 111 k-points): 16 s on 16 vCPUs (AMD EPYC).", "Together these used 15 vCPU-minutes."]}}